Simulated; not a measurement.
{"formula": "VNiGa2", "space_group": "P4/mmm", "property": "Bader charges", "method": {"name": "r²SCAN, with Bader's analysis of the density", "program": "our DFT code", "known_error": "In our tests on over 100 crystals, our DFT code's and VASP's mean charges of an element differed by 0.01 e in the median, and by about 0.3 e at most, in perchlorates, where our DFT code's match a calculation with all the electrons."}, "notes": ["A Bader charge is not an oxidation state: in a salt it's usually smaller, and in an alloy it also counts how the atoms share the space.", "Our own script averages the atoms' charges, and gives any maximum of the density on a bond between two like atoms of a non-metal or metalloid to those atoms.", "Electrons between the atoms, as in an electride, count as an atom's unless the density has a maximum there.", "The remaining notes are on the crystal's structure and ground state.", "r²SCAN can give a metal moments that are too large, or that the real one lacks, and can choose the wrong order."], "values": {"mean_charges_e": {"V": 0.89, "Ni": -0.53, "Ga": -0.18}, "mean_basin_volumes_Å3": {"V": 10.6, "Ni": 13.4, "Ga": 14.0}}, "structure": {"cell": {"a": 3.8, "c": 3.595}, "sites": [["V", "1a", 0, 0, 0], ["Ni", "1c", 0.5, 0.5, 0], ["Ga", "2e", 0, 0.5, 0.5]], "relaxed_in": "r²SCAN", "starting_structure": "a calculated one from the Alexandria database"}, "ground_state": {"method": "r²SCAN", "program": "our DFT code", "energy_above_hull_meV_per_atom": 85, "magnetic_order": "antiferromagnetic"}, "run_times": {"this_property": ["Our DFT code, r²SCAN single point with Bader charges (8 atoms, 1,944 k-points, spin-polarised): 28 s on 16 vCPUs (Intel Xeon)."]}}